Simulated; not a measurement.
{"formula": "Y2MoRu5B2", "space_group": "P4/mbm", "property": "electric field gradients and quadrupole couplings", "method": {"name": "r²SCAN", "program": "dft", "known_error": "In our tests on 74 crystals, 83 quadrupole couplings of various elements lay typically 10% from the measured ones, and within 25% four times in five, though small ones can be far off."}, "notes": ["The gradients are for atoms at rest. Vzz is the tensor's principal value of largest size. A coupling is the size of eQVzz/h, for the isotope's tabulated quadrupole moment Q (Stone, IAEA, INDC(NDS)-0833, 2021). A site's number counts its element's sites in the structure's order."], "caution": "Some of these results are doubtful; see the notes after them.", "structure": {"cell": {"a": 9.583, "c": 3.089}, "sites": [["Y", "4g", 0.1751, 0.6751, 0], ["Mo", "2a", 0, 0, 0], ["Ru", "2c", 0, 0.5, 0.5], ["Ru", "8j", 0.0697, 0.2154, 0.5], ["B", "4g", 0.3799, 0.8799, 0]], "relaxed_in": "r²SCAN", "starting_structure": "a calculated one from the Alexandria database"}, "values": {"sites": {"Y": {"Vzz_1e21_V_per_m2": 11.1, "asymmetry": 0.39}, "Mo": {"Vzz_1e21_V_per_m2": -3.64, "asymmetry": 0.0, "isotope": "95Mo", "quadrupole_coupling_size_MHz": 1.93, "highest_NQR_line_MHz": 0.58}, "Ru1": {"Vzz_1e21_V_per_m2": -8.04, "asymmetry": 0.61, "isotope": "101Ru", "quadrupole_coupling_size_MHz": 89.4, "highest_NQR_line_MHz": 25.2}, "Ru2": {"Vzz_1e21_V_per_m2": -3.12, "asymmetry": 0.35, "isotope": "101Ru", "quadrupole_coupling_size_MHz": 34.7, "highest_NQR_line_MHz": 10.2}, "B": {"Vzz_1e21_V_per_m2": -0.08, "asymmetry": 0.9, "Vzz_axis": "at right angles to c", "isotope": "11B", "quadrupole_coupling_size_MHz": 0.074, "highest_NQR_line_MHz": 0.042}}}, "ground_state": {"method": "r²SCAN", "program": "dft", "energy_above_hull_meV_per_atom": 0, "magnetic_order": "none"}, "notes_on_the_results": {"notes": ["By Löwdin's projections, B's p orbital along the axis of Vzz holds 0.86 electrons, and the two across it 0.84 each on average. These counts move charge from anions to cations, so they compare only between sites with like neighbours, and to about 0.03 electron. In our tests an imbalance of under 0.2 electron followed the gradient poorly.", "At Y, Mo, Ru1 and Ru2, a coarser mesh of k-points may change the gradient by up to a quarter, or by 0.04 × 10²¹ V/m² where it is small.", "Where the asymmetry is near 1, Vzz's sign and axis say little."]}, "run_times": {"this_property": ["r²SCAN single point with electric field gradients, 2 runs (20 atoms): 9 s (324 k-points) and 26 s (650 k-points) on 16 vCPUs.", "r²SCAN single point (20 atoms, 324 k-points): 12 s on 16 vCPUs (AMD EPYC).", "Together these used 13 vCPU-minutes."]}}